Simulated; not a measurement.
{"formula": "Na2S", "space_group": "Fm-3m", "property": "the elastic constants, and the bulk, shear and Young's moduli", "method": {"name": "small strains, starting from the crystal as relaxed in revPBE", "program": "our DFT code", "run_in": "revPBE", "as_run": ["Our DFT code strained the relaxed crystal, in revPBE."], "in_general": "The cell is strained slightly along each independent direction, its atoms are relaxed, and the elastic constants are read from the stresses, in the ground state's own method and magnetic order. The moduli are Hill's means for a dense polycrystal at 0 K. They say how a perfect crystal gives at first, and nothing of when it yields or breaks. Our DFT code, VASP or ABINIT gives the forces and stresses, and our own scripts fit the constants to them. Outside our DFT code they also relax the atoms, and they correct VASP's stress for its cutoff."}, "notes": ["Our DFT code strained the relaxed crystal, in revPBE."], "structure": {"cell": {"a": 6.664}, "sites": [["Na", "8c", 0.25, 0.25, 0.25], ["S", "4a", 0, 0, 0]], "relaxed_in": "revPBE", "starting_structure": "a measured one from the Crystallography Open Database"}, "values": {"bulk_modulus_in_GPa": 25, "shear_modulus_in_GPa": 17, "Young's_modulus_in_GPa": 42}, "notes_on_the_results": {"notes": ["Elastic constants in GPa (atoms relaxed under strains of about 1%): C₁₁ = 50.2, C₁₂ = 12.9, C₄₄ = 16.1.", "A polycrystal, by Hill's mean: bulk modulus 25.3 GPa, shear modulus 17.0 GPa, Young's modulus 41.8 GPa, Poisson's ratio 0.23."]}, "run_times": {"this_calculation": ["Our DFT code, revPBE relaxation in a fixed cell for the elastic constants, 2 runs (3 atoms, 6×6×6 k-mesh, 3 steps): 2 s each on 4 vCPUs (AMD EPYC)."]}}